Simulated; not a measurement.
{"formula": "Ti3PtN", "space_group": "I4/mcm", "property": "relaxed structure and formation energy", "method": {"name": "r²SCAN", "program": "dft", "known_error": "On compounds other than oxides and halides in our tests, it missed measured formation enthalpies by 0.06 eV per atom and volumes by 1.6% on average. Its competing phases and elements may have used any of our builds. Put on one zero, their energies agreed within 0.13 meV per atom in nine of ten, but about one magnetic run in fifty ended in another state."}, "notes": ["A learned potential took the relaxation's first steps, and DFT finished it. No distortion of lower symmetry was looked for, except any that an order of spins or orbitals brings, so the crystal may be unstable against one.", "The values with spin–orbit coupling rest on a further run, with no atom moved. All the others leave it out.", "The hull is built from a list of measured and predicted phases of these elements, in the same method. Most of those were relaxed by a learned potential and then loosely by DFT, which in a few left the potential's cell as it was.", "In our tests the cohesive energies of 22 transition metals missed by 0.4 eV per atom on average, and a compound carries its elements' errors in proportion.", "The states at the Fermi level are averaged over about 0.1 eV.", "A label such as Ti1 counts that element's sites, in the structure's order.", "The formation energy is relative to ω-Ti (lower in r²SCAN than its usual form), fcc Pt and N₂ molecules."], "structure": {"cell": {"a": 5.736, "c": 8.271}, "sites": [["Ti", "4a", 0, 0, 0.25], ["Ti", "8h", 0.2086, 0.7086, 0], ["Pt", "4b", 0, 0.5, 0.25], ["N", "4c", 0, 0, 0]], "relaxed_in": "r²SCAN", "before_relaxation": {"source": "a calculated one from the Open Quantum Materials Database", "space_group": "I4/mcm", "cell": {"a": 5.745, "c": 8.31}, "sites": [["Ti", "4a", 0, 0, 0.25], ["Ti", "8h", 0.208, 0.708, 0], ["Pt", "4b", 0, 0.5, 0.25], ["N", "4c", 0, 0, 0]]}}, "values": {"formation_energy_eV_per_atom": -1.359, "energy_above_hull_meV_per_atom": 0, "cohesive_energy_eV_per_atom": 6.26, "band_gap_eV": 0.0, "states_at_fermi_level_per_eV_per_atom": 0.48, "unenhanced_sommerfeld_coefficient_mJ_per_K2_per_mol_of_atoms": 1.14, "density_g_per_cm3": 8.61, "volume_Å3_per_atom": 13.61, "magnetic_order": "none", "formation_energy_with_spin_orbit_eV_per_atom": -1.36, "band_gap_with_spin_orbit_eV": 0.0, "states_at_fermi_level_with_spin_orbit_per_eV_per_atom": 0.49, "dimensions_of_bonding": 3, "is_polar": false, "nearest_neighbours_Å": {"Ti–N": 2.06, "Ti–Pt": 2.67}, "neighbours": {"Ti1": "2 N at 2.07 Å (180° apart), 4 Pt at 2.87 Å and 8 Ti at 2.92 Å", "Ti2": "2 N at 2.06 Å (161° apart), 4 Pt (2 at 2.67 and 2 at 3.14 Å) and 9 Ti (4 at 2.91, 4 at 2.92 and 1 at 3.38 Å)", "Pt": "12 Ti (4 at 2.67, 4 at 2.87 and 4 at 3.14 Å)", "N": "6 Ti (4 at 2.06 and 2 at 2.07 Å) [NTi₆ octahedron]"}, "lowest_mixture_of_other_formulas": [{"formula": "Ti4Pt2N", "space_group": "Fd-3m", "share_of_atoms": 0.7, "formation_energy_eV_per_atom": -1.249, "structure_is_by_analogy": true}, {"formula": "Ti2N", "space_group": "P4_2/mnm", "share_of_atoms": 0.3, "formation_energy_eV_per_atom": -1.458, "structure_is_from": "the Materials Project"}], "energy_above_that_mixture_meV_per_atom": -47}, "notes_on_the_results": {"notes": ["Another structure of this formula, one from Alexandria in space group R-3c, lies 1 meV per atom above the crystal, which counts as a tie, and has nearly the same volume.", "No lower state came from starting with parallel or opposed spins. The first, coarse run had moments, which died in the relaxation."]}, "run_times": {"relaxation_and_ground_state": ["The learned potential PET-MAD, first guess at the structure, which DFT may not use (10 atoms): 13 s on 4 vCPUs (AMD EPYC).", "r²SCAN single point, 10 runs: from 10 s (10 atoms, 6×6×6 k-mesh, light settings) to 58 s (10 atoms, 6×6×6 k-mesh, spin-polarised, light settings) on 4 vCPUs (Intel Xeon), summing to 4.6 min.", "r²SCAN single point (20 atoms, 108 k-points, spin-polarised, light settings): 17 s on 16 vCPUs (Intel Xeon).", "r²SCAN relaxation, 2 runs (10 atoms, 7×7×7 k-mesh, spin-polarised, 6 steps): 9 to 12 s each on 16 vCPUs (AMD EPYC).", "r²SCAN single point with band energies (10 atoms, 7×7×7 k-mesh, bands at 153 k-points): 19 s on 16 vCPUs (Intel Xeon).", "r²SCAN single point with density of states (10 atoms, 5×5×5 k-mesh, 10×10×10 k-mesh for the density of states): 16 s on 4 vCPUs (Intel Xeon).", "r²SCAN+SOC single point with density of states (10 atoms, 5×5×5 k-mesh, 10×10×10 k-mesh for the density of states): 11 s on 16 vCPUs (AMD EPYC).", "Together these used 38 vCPU-minutes."]}}